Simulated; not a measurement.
{"formula": "SrVHTeO6", "space_group": "P2_1/c", "property": "lattice thermal conductivity", "of": {"temperature_K": 600}, "method": {"name": "the phonons' Boltzmann equation with three-phonon, four-phonon and isotope scattering, and wave-like tunnelling between branches, on forces from r²SCAN", "program": "The DFT code, phono3py 4.13 and FourPhonon 1.3, with our own scripts for the force constants", "known_error": "In our tests near 300 K, some in PBEsol, crystals that were too anharmonic for this method or had imaginary modes came out at 0.3 to 4 times the measured value."}, "notes": ["The crystal is taken as perfectly ordered, and any mixing of its elements on one kind of site, as in a solid solution, would usually lower the conductivity, and greatly if their masses differ widely.", "Wavevectors q are in the reciprocal axes of the conventional cell.", "The values leave out spin–orbit coupling.", "The remaining notes are on the crystal's structure and ground state.", "In our tests on thirteen oxides of pentavalent V, the gap in r²SCAN was from 13% narrower than the measured one to 30% wider, and more often wider."], "caution": "Some of these results are doubtful; see the notes after them.", "values": {"conductivity_W_per_m_K": null}, "structure": {"cell": {"a": 7.011, "b": 6.848, "c": 12.049, "beta": 101.08}, "sites": [["Sr", "4e", 0.0958, 0.0201, 0.3377], ["V", "4e", 0.3429, 0.1605, 0.6407], ["H", "4e", 0.0844, 0.5409, 0.4075], ["Te", "4e", 0.3055, 0.6592, 0.5784], ["O", "4e", 0.0855, 0.6377, 0.641], ["O", "4e", 0.1648, 0.661, 0.4224], ["O", "4e", 0.2109, 0.1922, 0.7399], ["O", "4e", 0.22, 0.5178, 0.0516], ["O", "4e", 0.3487, 0.1239, 0.0591], ["O", "4e", 0.4371, 0.5751, 0.8024]], "relaxed_in": "r²SCAN", "starting_structure": "a calculated one from the Materials Cloud three-dimensional crystals database, as copied in the data set Massive Atomic Diversity"}, "ground_state": {"method": "r²SCAN", "program": "dft", "energy_above_hull_meV_per_atom": 0, "magnetic_order": "none"}, "notes_on_the_results": {"notes": ["The conductivity isn't settled, since the calculation gives its phonons a mean width of 12.2% of their frequencies, which is too wide for the method, whose limit is 8%. That width may be the method's error, since the crystal has stiff bonds, with phonons up to 3188 cm⁻¹, and where such bonds swing, as in a molecular ion, this method can overstate four-phonon scattering. Without four-phonon scattering, whose calculated rates are unsure once they are so high, the mean width would be 5.2%. The fitted force constants give no imaginary phonon.", "The solution itself came to 1.13 W/(m K), as a mean over directions. That and the figures below may be far off, and count as no values. In our tests, crystals that were too anharmonic mostly came out at 0.4 to 0.9 times their measured conductivities, but CuI at 4 times. The force constants were fitted to the forces in 70 randomly displaced supercells, with Born charges found by perturbation theory with r²SCAN.", "By direction, the solution came to 0.90 W/(m K) along a, 1.68 along b and 0.79 along c, and its principal values are 0.78, 0.93 and 1.68. The lowest lies 14° from c.", "The heat capacity is 2.55 MJ/(m³ K). In displacements as large as classical thermal motion's, the cubic forces are 22% of the harmonic ones. The strongest bonds set that figure, which says little of a loosely held atom. Over all the modes, most of which carry little heat, the phonons' widths are on average 12.2% of their frequencies, and would be 5.2% without four-phonon scattering. Four-phonon collisions make 25% of the scattering of those that carry the heat.", "Half of the heat is carried by phonons below 45 cm⁻¹, and nine tenths below 290, in a spectrum that reaches 3188 and whose widest gap runs from 1222 to 3139. Half is carried by free paths of over 5.4 nm, in modes that hold 0.65% of the heat capacity. Half is carried by phonons that are faster than 2.2 km/s, and half by those that live longer than 2.3 ps. These medians follow whichever modes still carry the heat, so more scattering can raise them. Those figures are of the mean over directions. In the worst one, half of the heat is carried by modes that hold 0.18% of the heat capacity, and the carriers' velocities have a median component that way of 1.7 km/s, and their lifetimes a median of 3.9 ps. In the best, those are 0.74%, 1.8 km/s and 1.9 ps.", "By frequency, in steps of 100 cm⁻¹ from zero, the shares of the heat are 79, 7, 4, 3, 1, 0, 0 and 3%, with 2% above 800. By branch, counted from the lowest at each wavevector, the first 6 carry 22, 24, 14, 4, 7 and 2%, and the other 114 together 27%.", "These are the 8 modes with the largest shares of the heat on this mesh of 105 wavevectors, each with its number of equivalent wavevectors, its frequency, speed and lifetime, and their joint share: branch 2 at q = (0, 1/7, 0), ×2, 18 cm⁻¹, 2.6 km/s, 15 ps, 3.9%; branch 2 at q = (0, 1/7, 1/3), ×4, 30 cm⁻¹, 2.5 km/s, 6.1 ps, 3.7%; branch 5 at q = (0, 1/7, 1/3), ×4, 50 cm⁻¹, 4.0 km/s, 2.3 ps, 3.6%; branch 2 at q = (0, 0, 1/3), ×2, 23 cm⁻¹, 2.4 km/s, 8.9 ps, 3.0%; branch 1 at q = (0, 1/7, 0), ×2, 16 cm⁻¹, 2.4 km/s, 13 ps, 2.8%; branch 3 at q = (0, 1/7, 0), ×2, 38 cm⁻¹, 5.0 km/s, 2.8 ps, 2.7%; branch 3 at q = (0, 0, 1/3), ×2, 33 cm⁻¹, 3.1 km/s, 4.1 ps, 2.5%; branch 2 at q = (1/5, 1/7, 0), ×4, 35 cm⁻¹, 2.7 km/s, 3.5 ps, 2.5%. The modes nearest Γ also stand for the longer waves that the mesh misses, so their shares, and those of the lowest frequencies, depend on the mesh. The four-phonon rates are sampled at random, so the lifetime and share of a mode that is scattered mostly that way can be far off.", "It would be 18% higher without four-phonon scattering, the same with one isotope of each element, and the same by relaxation times, which treat every collision as resisting the flow. Tunnelling between modes gives 57% of it, or 0.65 W/(m K), which is left out of the shares of the heat above. Our own correction for the longest sound waves, which phono3py's mesh samples poorly, gives 8% of the conductivity. In grains of 100 nm, whose walls scatter every phonon, it is 1.09 W/(m K), or 96% as much. That includes 0.65 W/(m K) of tunnelling, which was calculated again with the walls' scattering added to the modes' widths. Of the heat in those grains, tunnelling aside, half is carried below 49 cm⁻¹ and nine tenths below 306, and the lowest three branches carry 58%. With tunnelling, the conductivity within such a grain is 0.87 W/(m K) along a, 1.62 along b and 0.75 along c. Tunnelling isn't calculated again for the mean values without four-phonon scattering and with one isotope of each element, but is held at 0.65 W/(m K).", "By the fitted force constants, the lowest optical mode at Γ is 52 cm⁻¹, with 34% of its kinetic energy on Sr, 29% on Te, 24% on O and 13% on V; and the lowest mode of the waves that double the cell, at q = (0, 0, 1/2), is 32 cm⁻¹, moving the atoms mostly along a, with 34% of its kinetic energy on Te, 28% on Sr, 25% on O and 13% on V. Under 40 cm⁻¹ the fit can be off by tens of cm⁻¹, and can hide a weak instability. A mode can be low because its atoms are heavy, so these shares needn't show which atom is held most loosely.", "At 600 K its phonons are strongly damped. Heat then also shifts their frequencies, which is left out, and can change the value by a third or more. The widths and the four-phonon share may be too high, and the conductivity too low, since the crystal has stiff bonds, with phonons up to 3188 cm⁻¹, and where such bonds swing, as in a molecular ion, this method can overstate four-phonon scattering. Hydrogen's zero-point motion is large, and its effect on the force constants is left out. In our test, r²SCAN gave LiH 1.5 times its measured conductivity, and NaH 3 times a pressed pellet's.", "A separate calculation of its harmonic spectrum, by frozen waves, found no imaginary mode at its own wavevectors."]}, "run_times": {"this_property": ["Drawing of randomly displaced supercells: 5 s on 4 vCPUs (AMD EPYC).", "r²SCAN single point, 74 runs: from 10 s (120 atoms, 2 k-points) to 1.8 min (200 atoms, 6 k-points) on 16 vCPUs (Intel Xeon), summing to 38 min.", "r²SCAN DFPT permittivity and Born charges with their ground state (40 atoms, 18 k-points, further k-points of its own for the field's response): 49 s on 16 vCPUs (Intel Xeon).", "phono3py and FourPhonon, phonon Boltzmann transport with three-phonon scattering and randomly sampled four-phonon processes, after a fit of force constants to given forces (40 atoms, 105 three-phonon q-points): 11 min on 16 vCPUs (Intel Xeon).", "Together these used 13 vCPU-hours."]}}